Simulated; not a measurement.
{"formula": "IrGe13Si17P", "space_group": "Pm", "property": "plasma frequency and Fermi velocity", "method": {"name": "r²SCAN", "program": "The DFT code and BoltzTraP2 26.3.1", "known_error": "In our tests on 28 metals, its plasma frequencies missed the measured ones by 13% in the median and were mostly too high, most of all in the magnets Fe and FeSn, at 1.7 and 2.6 times the measured."}, "notes": ["BoltzTraP2 interpolated the bands from 624 irreducible k-points. The sums over the Fermi surface are at 300 K, without spin–orbit coupling. The plasma frequency is Drude's, unscreened. All electrons are taken to have one mean free path λ, which isn't calculated. Correlations that make electrons heavier are left out."], "caution": "Some of these results are doubtful; see the notes after them.", "values": {"plasma_frequency_eV": 1.23, "rms_fermi_velocity_1e5_m_per_s": 3.94, "resistivity_times_mean_free_path_1e-16_ohm_m2": 142, "lowest_plasma_frequency_eV": 0.11, "highest_plasma_frequency_eV": 1.97, "resistivity_times_mean_free_path_along_best_axis_1e-16_ohm_m2": 60.5, "resistivity_times_mean_free_path_along_worst_axis_1e-16_ohm_m2": null}, "structure": {"cell": {"a": 5.525, "b": 3.888, "c": 31.156, "beta": 90.78}, "sites": [["Ir", "1a", -0.0078, 0, -0.0018], ["Ge", "1a", 0.0323, 0, 0.7548], ["Ge", "1a", 0.0241, 0, 0.505], ["Ge", "1a", 0.003, 0, 0.2523], ["Ge", "1a", 0.2869, 0, 0.8197], ["Ge", "1a", 0.2458, 0, 0.1868], ["Ge", "1a", 0.2669, 0, 0.4398], ["Ge", "1a", 0.2862, 0, 0.6909], ["Ge", "1b", 0.4718, 0.5, 0.0654], ["Ge", "1b", 0.498, 0.5, 0.317], ["Ge", "1b", 0.5372, 0.5, 0.9432], ["Ge", "1b", 0.5495, 0.5, 0.8181], ["Ge", "1b", 0.7611, 0.5, 0.5049], ["Ge", "1b", 0.7412, 0.5, 0.2519], ["Si", "1a", -0.0175, 0, 0.1245], ["Si", "1a", 0.0036, 0, 0.3778], ["Si", "1a", 0.0245, 0, 0.6287], ["Si", "1a", 0.0419, 0, 0.8831], ["Si", "1a", 0.2154, 0, 0.0606], ["Si", "1a", 0.2468, 0, 0.3164], ["Si", "1a", 0.2759, 0, 0.5682], ["Si", "1b", 0.5196, 0.5, 0.5685], ["Si", "1b", 0.5185, 0.5, 0.4405], ["Si", "1b", 0.497, 0.5, 0.1881], ["Si", "1b", 0.5387, 0.5, 0.6913], ["Si", "1b", 0.7816, 0.5, 0.7538], ["Si", "1b", 0.7397, 0.5, 0.1269], ["Si", "1b", 0.7801, 0.5, 0.6293], ["Si", "1b", 0.7614, 0.5, 0.3791], ["Si", "1b", 0.7988, 0.5, 0.8816], ["Si", "1b", 0.7756, 0.5, 0.01], ["P", "1a", 0.2736, 0, 0.9442]], "relaxed_in": "r²SCAN", "starting_structure": "a calculated one from the Open Quantum Materials Database"}, "ground_state": {"method": "r²SCAN", "program": "dft", "energy_above_hull_meV_per_atom": 78, "magnetic_order": "none"}, "notes_on_the_results": {"notes": ["The plasma frequency is 1.97 eV along b, 0.80 along a and 0.11 along c, with a root mean square of 1.23. On their own k-mesh, these sums have 0.078 states per eV and atom at the Fermi level.", "The resistivity times λ is 60.5 × 10⁻¹⁶ Ω m² along b, 219 along a and 17000 along c, with a harmonic mean of 142. A product of over 999 isn't given as a value, since it is only rough, and the k-mesh's noise can make it far too low.", "A plasma frequency under 0.2 eV may be mostly the k-mesh's noise."]}, "run_times": {"this_property": ["r²SCAN single point with band energies, 7 runs (32 atoms, 60 k-points): from 79 s (bands at 105 k-points) to 4.7 min (bands at 320 k-points) on 16 vCPUs (Intel Xeon), summing to 21 min.", "BoltzTraP2, band interpolation and Boltzmann transport, 4 runs (32 atoms, 8 bands): from 2 s (35 irreducible k-points) to 3 s (624 irreducible k-points) on 4 vCPUs (AMD EPYC), summing to 9 s.", "Together these used 5.5 vCPU-hours."]}}